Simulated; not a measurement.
{"formula": "Li4FeH6", "space_group": "Im-3m", "property": "refractive index and optical absorption", "method": {"name": "r²SCAN by independent particles, moved to HSE06's gap, without excitons, local fields, phonons or spin–orbit coupling", "program": "dft"}, "notes": ["The onsets share the error of HSE06's gap. In our tests on eight compounds of Cr, Fe, Co or Ni without moments, HSE06's gap was always wider than the measured one, by 0.5 to 2.3 eV, about as much as it lay above plain r²SCAN's.", "The remaining notes are on the crystal's structure and ground state.", "The gap in r²SCAN is typically 20 to 30% too narrow, by our tests."], "caution": "Some of these results are doubtful; see the notes after them.", "structure": {"cell": {"a": 5.732}, "sites": [["Li", "8c", 0.25, 0.25, 0.25], ["Fe", "2a", 0, 0, 0], ["H", "12e", 0.2787, 0, 0]], "relaxed_in": "r²SCAN", "starting_structure": "a calculated one, made by putting other elements into a structure from the Materials Project or the Crystallography Open Database and relaxing it with the learned potential PET-OMat"}, "values": {"refractive_index_at_long_wavelengths": 1.8, "electronic_permittivity": 3.23, "refractive_index_at_589_nm": 1.84, "abbe_number": 28, "onset_of_direct_absorption_at_1_per_μm_eV": 4.19, "onset_above_band_gap_eV": 0.29, "onset_of_direct_absorption_at_10_per_μm_eV": 4.69, "direct_absorption_at_589_nm_per_μm": 0, "efficiency_of_an_ideal_solar_cell_0.5_μm_thick_by_direct_absorption_percent": 0.0}, "ground_state": {"method": "r²SCAN", "program": "dft", "energy_above_hull_meV_per_atom": 11, "magnetic_order": "none"}, "notes_on_the_results": {"notes": ["The shift to HSE06's gap, of 1.82 eV, is probably set by d or f levels. It would then be false for the other transitions, and this spectrum far from the real one.", "Every transition is moved up by 1.82 eV, which makes the least direct gap 4.06 eV, as in HSE06. The band gap in HSE06 is 3.90 eV, and without phonons nothing is absorbed between the two.", "The transition across r²SCAN's least direct gap, at H, is forbidden or nearly so: its Kane energy 2|p|²/m is under 0.01 eV. The first transition at that point whose mean Kane energy is 1 eV or more lies 2.51 eV higher.", "Up to 11 eV, the mean ε₂, smoothed by 0.1 eV, has 5 peaks, of which the lowest in energy and the most prominent are 0.85 at 4.8 eV, 7.4 at 7.3 eV, 5.2 at 8.5 eV and 5.2 at 9.7 eV.", "If this gap lies between the filled and the empty d levels of Fe, HSE06 may overstate it, since in pyrite it sets such levels over 1 eV farther apart than GW does (Zhang and Jiang, 2021, Front. Chem. 9, 747972). The onsets would then be too high, and the index too low.", "The remaining notes are on the crystal's structure and ground state.", "The crystal lies 11 meV per atom above another structure of this formula, one built by analogy with a form of Li₄RuH₆, in space group R-3c."], "on_the_method": {"known_error": "In our test on pyrite, in which so large a shift was set by d levels, this method put the edge of absorption over 1 eV too high."}}, "run_times": {"this_property": ["HSE06 single point with band energies (11 atoms, 5×5×5 k-mesh, bands at 3 k-points): 10 s on 16 vCPUs (Intel Xeon).", "r²SCAN single point with independent-particle optics (11 atoms, 6×6×6 k-mesh, 48 bands, k·p interpolation between the k-points): 31 s on 4 vCPUs (Intel Xeon).", "r²SCAN single point with independent-particle optics (11 atoms, 6×6×6 k-mesh, 1 k-point for the optics, 20 empty bands): 6 s on 4 vCPUs (Intel Xeon).", "Together these used 5.1 vCPU-minutes."]}}